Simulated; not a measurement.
{"formula": "NaCuF3", "space_group": "P2_1/c", "property": "effective masses", "method": {"name": "r²SCAN without spin–orbit coupling or phonons, as the bare bands' conductivity masses, averaged over each edge's carriers at 300 K", "program": "The DFT code and BoltzTraP2 26.3.1", "known_error": "We have no test on magnets or on bands as narrow as its electrons', whose masses depend strongly on the functional, and whose real carriers often hop as small polarons."}, "notes": ["A carrier's mass is the harmonic mean over directions.", "The distance to the next band is the least at one k-point, among the states within 0.1 eV of the edge.", "The moments are held in their order, which a real crystal may have lost at 300 K. Another order, even of nearly the same energy, can halve or double a heavy mass.", "Values are capped at 50 mₑ. A heavier mass is only rough, and the interpolation's noise can make it far too light.", "Coordinates of k are in the reciprocal axes of the conventional cell.", "The remaining notes are on the crystal's structure and ground state.", "r²SCAN can choose the wrong magnetic order, or give one to a crystal that really has none."], "caution": "Some of these results are doubtful; see the notes after them.", "structure": {"cell": {"a": 5.319, "b": 5.525, "c": 9.337, "beta": 121.98}, "sites": [["Na", "4e", 0.2164, 0.0626, 0.7388], ["Cu", "2a", 0, 0, 0], ["Cu", "2d", 0.5, 0, 0.5], ["F", "4e", 0.1378, 0.2098, 0.4502], ["F", "4e", 0.2183, 0.6898, 0.4321], ["F", "4e", 0.3873, 0.0421, 0.2755]], "relaxed_in": "r²SCAN", "starting_structure": "a calculated one from the Materials Project"}, "values": {"electron_mass_mₑ": 6.6, "electron_masses_by_direction_mₑ": {"at 2° from the normal to the ab plane": 3.9, "along b": 7.2, "at 2° from a": 16}, "electron_density_of_states_mass_mₑ": 6.5, "effective_density_of_conduction_states_at_300_K_per_cm3": 4.1e+20, "conduction_bottom_at": "zone-boundary point k = (0, 0, 0.5)", "distance_to_the_next_conduction_band_of_its_spin_eV": 0.01, "hole_mass_mₑ": 2.3, "hole_masses_by_direction_mₑ": {"along b": 1.4, "along a": 1.7, "normal to the ab plane": "over 50"}, "hole_density_of_states_mass_mₑ": 3.9, "effective_density_of_valence_states_at_300_K_per_cm3": 2e+20, "valence_top_at": "Γ", "distance_to_the_next_valence_band_of_its_spin_eV": 0.46}, "ground_state": {"method": "r²SCAN", "program": "dft", "energy_above_hull_meV_per_atom": 0, "magnetic_order": "antiferromagnetic"}, "notes_on_the_results": {"notes": ["The valence band comes within 0.02 eV of its top at the zone-boundary point k = (0, 0, 0.5) too.", "Holes, whose edge lies at Γ: 1.38 mₑ along b, 1.71 along a and 7900 normal to the ab plane, with a harmonic mean of 2.29. Their band comes within 0.02 eV of that edge at the zone-boundary point k = (0, 0, 0.5), where the gap counts as direct. Their density-of-states mass, with all bands and valleys, is 3.95 mₑ. At the edge's own wavevector, the next band of its spin lies 0.66 eV lower. Among the states within 0.1 eV of the edge, that vertical distance falls to about 0.46 eV.", "The gap of these bands, 0.98 eV, is well under HSE06's, 4.12, but HSE06 can overstate the gaps of such compounds, so either may be the nearer.", "The remaining notes are on the crystal's structure and ground state.", "Without a U, the gap in r²SCAN of a compound with moments on an open d shell can be several times too narrow."]}, "run_times": {"this_property": ["r²SCAN single point with band energies, 5 runs (20 atoms, 168 k-points, spin-polarised): from 42 s (bands at 122 k-points) to 54 s (bands at 260 k-points) on 16 vCPUs (AMD EPYC), summing to 4.1 min.", "BoltzTraP2, band interpolation and Boltzmann transport (20 atoms, 8 bands, 651 irreducible k-points): 11 s on 4 vCPUs (AMD EPYC).", "Together these used 66 vCPU-minutes."]}}